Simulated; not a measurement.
{"formula": "Cs2CeS2Br2", "space_group": "I4/mmm", "property": "relaxed structure and formation energy", "method": {"name": "r²SCAN+rVV10", "program": "dft", "known_error": "On compounds with a large volume per atom in our tests, it missed measured formation enthalpies by 0.06 eV per atom and volumes by 1.7% on average. Its competing phases and elements may have used any of our builds. Put on one zero, their energies agreed within 0.13 meV per atom in nine of ten, but about one magnetic run in fifty ended in another state."}, "notes": ["A learned potential took the relaxation's first steps, and DFT finished it. No distortion of lower symmetry was looked for, except any that an order of spins or orbitals brings, so the crystal may be unstable against one.", "The hull is built from a list of measured and predicted phases of these elements, in the same method. Most of those were relaxed by a learned potential and then loosely by DFT, which in a few left the potential's cell as it was.", "Our list of phases has no other structure of this formula, so none was compared.", "r²SCAN leaves the 4f electron of trivalent Ce at the Fermi level, which can make an insulator a metal. A partly filled 4f shell has several states in r²SCAN, and a calculation can end in one that is up to 0.1 eV per atom above the lowest."], "caution": "Some of these results are doubtful; see the notes after them.", "values": {"formation_energy_eV_per_atom": -1.974, "energy_above_hull_meV_per_atom": 90, "cohesive_energy_eV_per_atom": 4.12, "band_gap_eV": 0.62, "gap_is_direct": true, "least_direct_gap_eV": 0.62, "density_g_per_cm3": 4.09, "volume_Å3_per_atom": 36.5, "magnetic_order": "none", "dimensions_of_bonding": 3, "is_polar": false, "nearest_neighbours_Å": {"Ce–S": 2.66, "Ce–Br": 2.93, "Cs–Br": 3.63}, "neighbours": {"Cs": "5 Br (1 at 3.63 and 4 at 3.79 Å) and 4 S at 3.64 Å", "Ce": "4 S at 2.66 Å and 2 Br at 2.93 Å [CeS₄Br₂ octahedron]", "S": "2 Ce at 2.66 Å (180° apart) and 4 Cs at 3.64 Å", "Br": "1 Ce at 2.93 Å and 5 Cs (1 at 3.63 and 4 at 3.79 Å)"}, "lowest_mixture_of_other_formulas": [{"formula": "CsBr", "space_group": "Pm-3m", "share_of_atoms": 0.571, "formation_energy_eV_per_atom": -2.06, "structure_is_from": "the Materials Project"}, {"formula": "CeS2", "space_group": "P2_1/c", "share_of_atoms": 0.429, "formation_energy_eV_per_atom": -2.07, "structure_is_from": "the Materials Project"}], "energy_above_that_mixture_meV_per_atom": 90}, "structure": {"cell": {"a": 5.318, "c": 18.07}, "sites": [["Cs", "4e", 0, 0, 0.3627], ["Ce", "2a", 0, 0, 0], ["S", "4c", 0, 0.5, 0], ["Br", "4e", 0, 0, 0.1619]], "relaxed_in": "r²SCAN+rVV10", "before_relaxation": {"source": "a calculated one from the Alexandria database", "space_group": "I4/mmm", "cell": {"a": 5.376, "c": 18.519}, "sites": [["Cs", "4e", 0, 0, 0.3636], ["Ce", "2a", 0, 0, 0], ["S", "4c", 0, 0.5, 0], ["Br", "4e", 0, 0, 0.159]]}}, "notes_on_the_results": {"notes": ["With a gap as narrow as this crystal's, r²SCAN+rVV10 can put the wrong valley lowest, as it does in Ge.", "Through its 4 S and 2 Br, Ce shares corners with 4 Ce (Ce–S–Ce 180°). That count leaves out Cs.", "The formation energy is relative to bcc Cs, fcc Ce, orthorhombic S₈ and solid Br₂.", "No moments survive from a start with parallel spins.", "The band gap is direct, at the zone-boundary point k = (0.5, 0.5, 0). The valence bands are as high at the zone-boundary point k = (0.5, 0.5, 0.5), to within 0.01 eV. Here k is in the reciprocal axes of the conventional cell.", "At its size, the gap in r²SCAN+rVV10 is typically 20 to 40% too narrow, by our tests, and can be under half the real one.", "Its Ce comes out tetravalent, with no moment, which is doubtful in a compound without N, O, F or Cl: in our tests Ce was trivalent in all 30 such compounds that had a gap and a measured structure, though most of their formulas ask for that. So the real crystal, if it exists, may have moments on Ce, and then a narrower gap or none, whatever the method's usual error."]}, "run_times": {"relaxation_and_ground_state": ["The learned potential PET-MAD, first guess at the structure, which DFT may not use (7 atoms): 10 s on 4 vCPUs (AMD EPYC).", "r²SCAN+rVV10 single point, 2 runs (7 atoms): 13 s (200 k-points) and 14 s (36 k-points, spin-polarised) on 4 vCPUs (Intel Xeon).", "r²SCAN+rVV10 relaxation (7 atoms, 64 k-points, 6 steps): 19 s on 4 vCPUs (Intel Xeon).", "r²SCAN+rVV10 relaxation (7 atoms, 147 k-points, 2 steps): 5 s on 16 vCPUs (Intel Xeon).", "r²SCAN+rVV10 single point with band energies, 2 runs (7 atoms, 100 k-points): 9 s (bands at 7 k-points) and 21 s (bands at 55 k-points) on 4 vCPUs (Intel Xeon).", "Together these used 7.1 vCPU-minutes."]}}